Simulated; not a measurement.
{"formula": "Mg5Ga4", "space_group": "C2/m", "property": "optical response and colour of a metal", "method": {"name": "r²SCAN", "program": "dft", "known_error": "In our tests on 21 metals, its reflectance near 633 nm missed the measured one by 4 percentage points in the median, but by 19 to 28 in copper, TiN and AuAl₂, and in an earlier test by 38 in VN."}, "notes": ["The spectrum is that of independent particles, without local fields or spin–orbit coupling. The free electrons' damping isn't calculated, but taken as 0.1 eV. The transitions between bands are smeared by 0.1 eV, and their lifetimes, which would smooth peaks and dips, are left out.", "A reflectance is a flat surface's at normal incidence, and the colour is that of its mirror reflection in daylight. They and ε are means over polarisations. The film is free-standing and has that mean ε, and the sunlight is AM1.5G. The sphere is far smaller than the wavelength, and a value for a range is a mean over photon energy. The dip is the lowest clear local minimum from 390 to 750 nm, and its place is only rough.", "The lowest plasmon is taken as the first energy at which ε₁ rises through zero with an ε₂ under 2, or under 5 if that zero is sharp. The strongest peak of energy loss can lie far higher. Over 8 eV ε₁ often grazes zero, so the plasmon can be many eV wide, and another zero could have counted. Its energy hasn't been tested against measurement."], "values": {"unscreened_plasma_energy_of_free_electrons_eV": 5.81, "least_unscreened_plasma_energy_over_polarisations_eV": 4.71, "polarisation_of_plasmon_and_onset": "in the direction in which the crystal conducts best", "lowest_plasmon_eV": 12.84, "interband_onset_eV": null, "reflectance_percent": {"450 nm": 75, "550 nm": 69, "633 nm": 63, "650 nm": 63}, "permittivity_at_633_nm": {"ε1": -6.0, "ε2": 29}, "dip_in_reflectance": {"wavelength_nm": 720, "reflectance_percent": 61}, "interband_ε2": {"0.5 eV": 97, "0.75 eV": 49, "1 eV": 30, "1.25 eV": 27, "1.5 eV": 27, "2 eV": 28, "3 eV": 13, "5 eV": 2.8}, "plasmonic_quality_−ε1/ε2_at_633_nm": 0.2, "colour_CIELAB": {"L*": 86, "a*": -3, "b*": -5, "C*": 6}, "sunlight_absorbed_by_an_opaque_piece_percent": 29, "daylight_through_a_10_nm_film_percent": 12, "width_of_hyperbolic_range_eV": 0.0, "absorption_of_a_small_sphere_in_water_um2_per_um3": {"400 to 700 nm": 8.4, "700 to 1350 nm": 4.5}, "mean_interband_ε2_from_800_to_2500_nm": 41}, "structure": {"cell": {"a": 9.75, "b": 4.259, "c": 9.406, "beta": 112.87}, "sites": [["Mg", "2a", 0, 0, 0], ["Mg", "4i", 0.0983, 0, 0.3907], ["Mg", "4i", 0.2459, 0, 0.8348], ["Ga", "4i", 0.3764, 0, 0.3854], ["Ga", "4i", 0.4517, 0, 0.156]], "relaxed_in": "r²SCAN", "starting_structure": "a calculated one from the Alexandria database"}, "ground_state": {"method": "r²SCAN", "program": "dft", "energy_above_hull_meV_per_atom": 35, "magnetic_order": "none"}, "notes_on_the_results": {"notes": ["The free electrons' plasma energy is 5.81 eV (6.6 at 8° from c, 6.0 along b and 4.7 nearly perpendicular to the bc plane). The plasmon is given for light polarised in the direction in which the crystal conducts best. With the transitions between bands, the lowest plasmon lies at 12.84 eV, where that polarisation's ε₁ rises through zero and ε₂, with the free electrons' part, is 0.08.", "Up to 8 eV, the mean ε₂ of the transitions between bands has a local peak of 35 at 2.3 eV. For light polarised in the direction in which the crystal conducts best, the ε₂ of the transitions between bands is already over 1 at 0.3 eV, the lowest energy that is looked at, so no onset is given. A clear window, in which it stays under 1 just above the plasmon, is looked for only where the plasmon lies under 5 eV.", "At 633 nm, by axis, ε is −22 + 30i along c, −1.5 + 37i perpendicular to the bc plane and 5.8 + 20i along b. Depending on the polarisation, the reflectance runs from 50 to 75%, a contrast of 25 points.", "The absorption of a small sphere of it in water has no strong, clear peak between 0.5 and 5 eV, but rises to 93 μm² per μm³ by 5 eV. The sphere's plasmon needs ε₁ near −3.5 and a small ε₂.", "From 1.53 eV to 2.29 eV, ε₁ is negative for one polarisation and positive for another. But to count as hyperbolic it has to be larger in size than ε₂ in both, and no such range is 0.05 eV wide. Within that stretch it comes nearest at 2.12 eV, where ε is −21 + 26i along c and 15 + 27i along b."]}, "run_times": {"this_property": ["r²SCAN single point with independent-particle optics (9 atoms, 320 k-points, 160-point k-mesh for the optics, 105 bands, k·p interpolation between the k-points): 90 s on 4 vCPUs (AMD EPYC)."]}}